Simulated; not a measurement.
{"formula": "Rh3IrPt4", "space_group": "C2/m", "property": "electric field gradients and quadrupole couplings", "method": {"name": "r²SCAN", "program": "dft", "known_error": "These runs use's own PAW data, which differ from the ground state's."}, "notes": ["The gradients are for atoms at rest. Vzz is the tensor's principal value of largest size. A coupling is the size of eQVzz/h, for the isotope's tabulated quadrupole moment Q (Stone, IAEA, INDC(NDS)-0833, 2021). A site's number counts its element's sites in the structure's order.", "Spin–orbit coupling is left out, which can move the gradients at and beside Ir and Pt. In our tests it moved some heavy elements' by next to nothing, and Bi's in Bi₂Se₃ by over half."], "caution": "Some of these results are doubtful; see the notes after them.", "structure": {"cell": {"a": 17.903, "b": 2.746, "c": 4.76, "beta": 95.09}, "sites": [["Rh", "2a", 0, 0, 0], ["Rh", "4i", 0.2507, 0, 0.75], ["Ir", "2d", 0, 0.5, 0.5], ["Pt", "4i", 0.1247, 0, 0.3753], ["Pt", "4i", 0.3745, 0, 0.1256]], "relaxed_in": "r²SCAN", "starting_structure": "a calculated one from the Alexandria database"}, "values": {"sites": {"Rh1": {"Vzz_1e21_V_per_m2": -1.87, "asymmetry": 0.07}, "Rh2": {"Vzz_1e21_V_per_m2": -2.23, "asymmetry": 0.02}, "Ir": {"Vzz_1e21_V_per_m2": 1.11, "asymmetry": 0.56, "Vzz_axis": "along c", "isotope": "191Ir", "quadrupole_coupling_size_MHz": 22.0, "highest_NQR_line_MHz": 11.5}, "Pt1": {"Vzz_1e21_V_per_m2": 5.24, "asymmetry": 0.07}, "Pt2": {"Vzz_1e21_V_per_m2": 5.72, "asymmetry": 0.05}}}, "ground_state": {"method": "r²SCAN", "program": "dft", "energy_above_hull_meV_per_atom": 57, "magnetic_order": "none"}, "notes_on_the_results": {"notes": ["At Ir, a coarser mesh of k-points changes the gradient by 13%.", "By Löwdin's projections in the DFT code, Ir's d orbitals hold 7.88 electrons, and dxy + dx²−y² − (dxz + dyz)/2 − dz² is −0.03, with z along the axis of Vzz. These counts move charge from anions to cations, so they compare only between sites with like neighbours, and to about 0.03 electron. A positive imbalance makes Vzz more positive, but uneven p orbitals, which aren't counted, often outweigh it.", "The gradient at Pt1 and Pt2 is what is left of large parts that cancel.", "The gradient at Ir is less sure than the known error says.", "At Rh1, Rh2, Pt1 and Pt2, a coarser mesh of k-points may change the gradient by up to a quarter, or by 0.04 × 10²¹ V/m² where it is small.", "We haven't compared a gradient at Pt1 and Pt2 with measurement, so the known error doesn't cover it."]}, "run_times": {"this_property": ["r²SCAN single point with electric field gradients (8 atoms, 3,960 k-points): 57 s on 16 vCPUs (Intel Xeon).", "r²SCAN single point with electric field gradients on a coarser k-mesh as a check (8 atoms, 1,750 k-points): 2.6 min on 4 vCPUs (Intel Xeon).", "r²SCAN single point (8 atoms, 900 k-points): 33 s on 16 vCPUs (Intel Xeon).", "Together these used 35 vCPU-minutes."]}}